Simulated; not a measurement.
{"formula": "BaCu2Ge3O9·H2O", "space_group": "Cmcm", "property": "magnetic ground state among collinear orders", "method": {"name": "r²SCAN+U (U = 3 eV on Cu)", "program": "dft", "known_error": "It can choose the wrong order, or give one to a crystal that really has none, and on three antiferromagnets of divalent Cu in our tests, r²SCAN with a U made the strongest coupling 1.3 to 1.9 times the measured one. Its competing phases and elements may have used one too. Put on one zero, their energies agreed within 0.13 meV per atom in nine of ten, but about one magnetic run in fifty ended in another state."}, "notes": ["The moments are spins alone, and a site's is that within a sphere whose radius is about 0.4 of its atom's shortest bond.", "A label such as O3 counts that element's sites, in the structure's order.", "In our tests on ten oxides and oxychlorides of divalent Cu, the gap in r²SCAN with a U missed measured ones by 0.4 eV on average, and was from 1.0 too narrow to 0.4 too wide."], "caution": "Some of these results are doubtful; see the notes after them.", "structure": {"cell": {"a": 5.599, "b": 10.968, "c": 13.639}, "sites": [["Ba", "4c", 0, 0.1688, 0.25], ["Cu", "8d", 0.25, 0.25, 0], ["Ge", "4a", 0, 0, 0], ["Ge", "8f", 0, 0.4723, 0.1228], ["O", "4c", 0, 0.4489, 0.25], ["O", "4c", 0, 0.7594, 0.25], ["O", "8f", 0, 0.1521, 0.5569], ["O", "8f", 0, 0.3194, 0.0851], ["O", "16h", 0.2421, 0.0547, 0.0928], ["H", "8f", 0, 0.1896, 0.6905]], "relaxed_in": "r²SCAN+U (U = 3 eV on Cu)", "starting_structure": "a calculated one from the Materials Project"}, "values": {"magnetic_order": "ferromagnetic", "kind_of_order_is_decided_in_this_method": false, "net_moment_μB_per_formula_unit": 2.0, "magnetisation_T": 0.11, "site_moments_μB": {"Cu": 0.71, "O3": 0.14, "O4": 0.11}, "list_of_orders": [{"order": "parallel spins", "energy_meV_per_magnetic_atom": 0}, {"order": "spins opposed in none of the Cu–Cu pairs at 2.80 Å, none at 5.48 Å and half at 6.82 Å", "energy_meV_per_magnetic_atom": 0.0}, {"order": "spins opposed in none of the Cu–Cu pairs at 2.80 Å, none at 5.48 Å and all at 6.82 Å", "energy_meV_per_magnetic_atom": 0.0}, {"order": "spins opposed in none of the Cu–Cu pairs at 2.80 Å, all at 5.48 Å and all at 6.82 Å", "energy_meV_per_magnetic_atom": 0.2}, {"order": "spins opposed in all of the Cu–Cu pairs at 2.80 Å, all at 5.48 Å and all at 6.82 Å", "energy_meV_per_magnetic_atom": 10.6}]}, "ground_state": {"method": "r²SCAN+U", "program": "dft", "energy_above_hull_meV_per_atom": 0}, "notes_on_the_results": {"notes": ["By their coarse meshes of k-points, the list's energies can be several meV off.", "The magnetic order is undecided, since the lowest states are too close to rank with confidence. One of them has opposed spins and no net moment, and the values are for another.", "This is the lowest state found from 16 collinear starts. The list's distances and energies, per Cu, are from rougher runs with fewer k-points, on the structure relaxed from parallel spins. With the full k-points, and relaxed only where that promised a gain, the best other state (spins opposed in none of the pairs at 2.80 Å, none at 5.48 Å and all at 6.82 Å) lies within 0.1 meV per Cu of it. An order that turns over less often, as with two layers up and two down, or unevenly, as with one spin in four, lies closer to parallel spins, at 0.0 meV per Cu with the full k-points, but isn't counted as the best other state. In the rougher runs, an opposed order at +1.7 meV per Cu has a gap in r²SCAN+U that is 0.41 eV wider than parallel spins'. The list leaves out further states, from +0.3 up.", "The electrons with a U may settle in several states, and this is the lowest that a search found in this cell."]}}